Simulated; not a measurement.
{"formula": "Ni6RhZn", "space_group": "P4/mmm", "property": "magnetic ground state among collinear orders", "method": {"name": "r²SCAN", "program": "dft", "known_error": "On metals of V to Ni other than oxides and halides in our tests, it told rightly whether a magnet has a net moment or is an antiferromagnet in 82 of 96, made strong magnets' net moments 14% too large on average, and gave moments to 13 of 22 that have no magnetic order. Its competing phases and elements may have used any of our builds. Put on one zero, their energies agreed within 0.13 meV per atom in nine of ten, but about one magnetic run in fifty ended in another state."}, "notes": ["The moments are spins alone, and a site's is that within a sphere whose radius is about 0.4 of its atom's shortest bond.", "A label such as Ni1 counts that element's sites, in the structure's order.", "Moments that are too large can reverse the polarisation's sign, as they do in iron.", "In our tests r²SCAN made most magnetic metals' net moments too large, a few by over half. A weak moment can be several times too large, and even a large one may not be real."], "caution": "Some of these results are doubtful; see the notes after them.", "structure": {"cell": {"a": 3.567, "c": 7.079}, "sites": [["Ni", "1a", 0, 0, 0], ["Ni", "1b", 0, 0, 0.5], ["Ni", "4i", 0, 0.5, 0.2521], ["Rh", "1c", 0.5, 0.5, 0], ["Zn", "1d", 0.5, 0.5, 0.5]], "relaxed_in": "r²SCAN", "starting_structure": "a calculated one from the Alexandria database"}, "values": {"magnetic_order": "ferromagnetic", "kind_of_order_is_decided_in_this_method": true, "net_moment_μB_per_formula_unit": 4.8, "magnetisation_T": 0.62, "site_moments_μB": {"Ni1": 0.84, "Ni2": 0.63, "Ni3": 0.73, "Rh": 0.88, "Zn": -0.04}, "spin_polarisation_at_fermi_level_percent": -54, "list_of_orders": [{"order": "parallel spins", "energy_meV_per_magnetic_atom": 0}, {"order": "no moments", "energy_meV_per_magnetic_atom": 80}]}, "ground_state": {"method": "r²SCAN", "program": "dft", "energy_above_hull_meV_per_atom": 48}, "notes_on_the_results": {"notes": ["By their coarse meshes of k-points, the list's energies can be several meV off.", "The polarisation is averaged over about 0.1 eV, and is negative since it favours the minority spin.", "This is the lowest state found from ten collinear starts. The list's distances and energies, per Ni or Rh atom, are from rougher runs with fewer k-points, on the structure relaxed from parallel spins. With the two compared states relaxed and with the full k-points, the best other state lies 79 meV per Ni or Rh atom higher.", "The ground state leaves out spin–orbit coupling, which is strong on Rh, and can change or remove the moments, and with them the order and any gap."]}}